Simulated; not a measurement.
{"material": "Li on β-Ga₂O₃(100)", "family": "contacts to zinc oxide and gallium oxide", "design": {"semiconductor": "beta-Ga2O3", "face": "(100)", "contact": "Li"}, "name": "Li on β-Ga₂O₃(100)", "semiconductor": "beta-Ga2O3", "semiconductor_face": "(100)", "contact": "Li", "contact_structure": "bcc", "contact_space_group": "Im-3m", "spin": "none, so any magnetic order is left out", "terminating_element": null, "segregated_element": null, "method": "Periodic cells of alternating semiconductor and contact, each with two interfaces and its own orientation of the contact, which takes the strain. The learned potential PET-MAD chose each cell's endings and arrangement. The DFT code then relaxed all but the semiconductor's middle in r²SCAN (PAW, 480 eV). A barrier joins r²SCAN's Fermi level to the bulk's HSE06 band edges through the electrostatic potential in that middle. It and the interface energy are means of the cell's two interfaces. The interface energy is against the bulk semiconductor and the strained contact, whose strain energy is the learned potential's, at the chemical potentials given, which are in the middle of any range that is left free, and against the pure element for any added atoms. That with no reservoir has each cell at the potentials that favour it least, of those that the two crystals allow. A relaxation has settled once its forces are under 0.12 eV/Å and the next step promises under 0.03 eV, or once they are under 0.35 eV/Å and two steps have gained under 0.03 eV.", "check_against_measurements": {"summary": "This method failed its comparison with measurements on such contacts. Against published electron barriers of 28 contacts on ZnO and β-Ga₂O₃, it was 0.57 eV off (root mean square), and 0.28 eV too low on average. The difference between two contacts was 0.75 eV off, which is worse than the 0.25 eV of predicting none, as it makes barriers vary with the metal far more than measured ones do. Compounds and interface energies are unchecked. That comparison came before the search was made to favour stoichiometric faces, and a rerun of most of its cases was still worse than predicting none. The calculated gaps of ZnO and β-Ga₂O₃ are only 2.50 and 4.19 eV, against a measured 3.35 (as quoted in Allen's thesis, University of Canterbury, 2008) and 4.88 (as quoted by Mock et al., Physical Review B 96, 245205, 2017), so hole barriers are probably too low. So these values are this method's, and aren't known to be a real contact's.", "properties": {}}, "notes": ["every interface is clean and at 0 K; the search lets the outer 3 to 4 Å of each crystal mix, which for a reactive metal can take up most or all of the contact, as that may be only 11 Å thick", "the search is short and can miss the lowest arrangement, and the barriers have no image lowering or band bending", "the k-mesh is shifted to leave out the zone's centre, so states at a band's very edge aren't sampled; a negative barrier means that the Fermi level lies in the band, and its size is rough", "in choosing the cells, any more or less O than a stoichiometric face has was priced at whichever end of the semiconductor's range of chemical potentials favours it least"], "caution": "Some of these results are doubtful; see the notes after them.", "electron_barrier_eV": -0.07, "hole_barrier_eV": 4.25, "hse06_band_gap_eV": 4.19, "interface_energy_J_per_m2": -5.34, "interface_energy_with_no_reservoir_J_per_m2": -3.27, "values_are": "means over the cells", "cells_without_a_result": 0, "barrier_standard_error_eV": 0.19, "barrier_standard_error_is": "from the 0.27 eV by which such a contact's cells usually scatter", "chemical_potentials_against_the_elements_eV": {"Ga": -2.61, "O": -1.74, "Li": 0.0}, "cells": [{"contact_face": "(110)", "contact_strains_percent": [6.9, -3.4], "area_angstrom2": 70.6, "formula": "Ga67Li49O112", "electron_barrier_eV": -0.06, "hole_barrier_eV": 4.25, "interface_energy_J_per_m2": -5.61, "rough_electron_barriers_at_the_semiconductors_upper_and_lower_faces_from_the_field_in_its_middle_eV": [-0.14, 0.02], "k_mesh": [4, 2, 1], "largest_force_eV_per_angstrom": 0.077, "relaxation_settled": true, "thickest_mixed_layer_angstrom": 4.1, "contact_atoms": 49, "contact_atoms_over_3.6_angstrom_from_the_semiconductors": 11, "structure_from_the_learned_potential": {"lattice_angstrom": [[-6.077, 0.0, 0.0], [-3.038, -11.616, 0.0], [3.607, 0.87, 37.598]], "species": ["Ga", "Li", "Li", "Li", "Li", "Li", "Li", "Ga", "O", "O", "Li", "O", "O", "Li", "Li", "Li", "O", "O", "O", "Li", "O", "Li", "Li", "Li", "Li", "Li", "Li", "O", "O", "O", "O", "Ga", "Ga", "O", "O", "O", "Ga", "O", "Ga", "Ga", "Ga", "Ga", "Ga", "O", "O", "O", "O", "O", "O", "O", "O", "Ga", "Ga", "Ga", "Ga", "Ga", "Ga", "Ga", "Ga", "O", "O", "O", "O", "O", "O", "O", "O", "O", "O", "O", "O", "O", "O", "O", "O", "Ga", "Ga", "Ga", "Ga", "Ga", "Ga", "Ga", "Ga", "O", "O", "O", "O", "O", "O", "O", "O", "Ga", "Ga", "Ga", "Ga", "Ga", "Ga", "Ga", "Ga", "O", "O", "O", "O", "O", "O", "O", "O", "O", "O", "O", "O", "O", "O", "O", "O", "Ga", "Ga", "Ga", "Ga", "Ga", "Ga", "Ga", "Ga", "O", "O", "O", "O", "O", "O", "O", "O", "Ga", "Ga", "Ga", "Ga", "Ga", "Ga", "Ga", "Ga", "O", "O", "O", "O", "O", "O", "O", "O", "O", "O", "O", "O", "O", "O", "O", "Ga", "Ga", "Ga", "Ga", "O", "Ga", "Ga", "Ga", "Ga", "O", "O", "O", "O", "O", "O", "O", "O", "Ga", "Ga", "Ga", "Ga", "Ga", "Ga", "O", "O", "Ga", "O", "Ga", "O", "O", "O", "O", "O", "Li", "Li", "Li", "Li", "O", "Li", "O", "Ga", "O", "Li", "Li", "Li", "Li", "O", "Li", "O", "O", "O", "O", "Li", "Li", "Li", "Li", "Li", "Li", "Li", "Li", "Li", "Li", "Li", "Li", "Li", "Li", "Li", "Li", "Li", "Li", "Li", "Li", "Li", "Li"], "cartesian_positions_angstrom": [[-4.422, -8.944, -16.594], [-8.424, -10.507, -15.418], [-6.138, -4.953, -14.878], [-3.074, -5.862, -14.79], [-0.087, -1.003, -14.31], [-3.086, -0.136, -14.725], [-5.942, -7.044, -14.346], [-4.542, -9.448, -14.154], [-7.762, -11.414, -13.917], [-7.532, -5.675, -13.817], [-1.518, -3.694, -13.357], [-4.655, -5.641, -13.769], [-4.633, -11.341, -13.646], [-4.623, -3.68, -13.356], [-7.532, -9.65, -13.213], [-4.471, -1.454, -12.855], [-6.118, -2.588, -13.033], [-5.967, -8.59, -13.078], [-3.066, -2.804, -12.879], [-7.77, -7.347, -12.922], [-3.097, -8.75, -12.947], [-1.683, -1.506, -12.785], [-4.397, -7.302, -12.783], [-3.074, -4.989, -12.532], [-6.117, -5.302, -12.459], [-3.132, -10.872, -12.53], [-5.839, -10.773, -12.307], [-7.52, -10.087, -11.153], [-4.602, -4.287, -11.145], [-1.497, -4.306, -11.172], [-4.577, -1.506, -10.969], [-6.095, -2.816, -10.991], [-3.071, -2.834, -10.936], [-4.559, -10.074, -11.005], [-7.591, -7.37, -11.025], [-1.538, -1.514, -10.929], [-6.054, -8.621, -10.861], [-4.551, -7.342, -10.947], [-3.054, -8.703, -10.89], [-7.58, -11.566, -9.968], [-4.564, -5.736, -9.958], [-1.521, -5.773, -10.001], [-4.548, -11.592, -9.885], [-6.087, -2.94, -9.024], [-3.053, -2.952, -9.014], [-6.094, -5.771, -8.984], [-3.029, -5.75, -8.994], [-3.004, -11.518, -8.954], [-6.088, -11.537, -8.944], [-6.08, -8.727, -8.951], [-3.023, -8.735, -8.97], [-1.524, -2.91, -7.938], [-4.576, -2.903, -7.93], [-4.548, -8.707, -7.884], [-7.594, -8.706, -7.868], [-6.08, -5.877, -7.026], [-3.039, -5.873, -7.028], [-6.07, -0.084, -7.013], [-3.044, -0.092, -7.011], [-1.516, -1.292, -7.072], [-4.561, -1.307, -7.03], [-4.554, -7.088, -7.037], [-7.599, -7.09, -7.02], [-4.56, -4.469, -6.924], [-1.526, -4.466, -6.918], [-4.555, -10.284, -6.903], [-7.591, -10.281, -6.887], [-3.041, -11.474, -5.07], [-6.07, -11.474, -5.072], [-6.074, -5.658, -5.072], [-3.041, -5.655, -5.07], [-3.038, -8.846, -4.931], [-6.076, -8.846, -4.931], [-6.076, -3.038, -4.931], [-3.038, -3.038, -4.931], [-7.596, -10.055, -4.864], [-4.557, -10.055, -4.864], [-4.557, -4.247, -4.864], [-1.519, -4.247, -4.864], [-6.076, -1.428, -4.054], [-3.038, -1.428, -4.054], [-6.076, -7.236, -4.054], [-3.038, -7.236, -4.054], [-4.557, -1.385, -3.02], [-1.519, -1.385, -3.02], [-4.557, -7.193, -3.02], [-7.596, -7.193, -3.02], [-7.596, -10.19, -2.931], [-4.557, -10.19, -2.931], [-4.557, -4.382, -2.931], [-1.519, -4.382, -2.931], [-6.076, -10.147, -1.897], [-3.038, -10.147, -1.897], [-3.038, -4.339, -1.897], [-6.076, -4.339, -1.897], [-4.557, -1.52, -1.087], [-1.519, -1.52, -1.087], [-4.557, -7.328, -1.087], [-7.596, -7.328, -1.087], [-3.038, -2.729, -1.02], [-6.076, -2.729, -1.02], [-3.038, -8.537, -1.02], [-6.076, -8.537, -1.02], [-3.038, -0.118, -0.913], [-6.076, -0.118, -0.913], [-3.038, -5.926, -0.913], [-6.076, -5.926, -0.913], [-4.557, -1.303, 0.913], [-1.519, -1.303, 0.913], [-4.557, -7.111, 0.913], [-7.596, -7.111, 0.913], [-7.596, -10.308, 1.02], [-4.557, -10.308, 1.02], [-4.557, -4.5, 1.02], [-1.519, -4.5, 1.02], [-6.076, -11.517, 1.087], [-3.038, -11.517, 1.087], [-3.038, -5.709, 1.087], [-6.076, -5.709, 1.087], [-4.557, -2.89, 1.897], [-1.519, -2.89, 1.897], [-4.557, -8.698, 1.897], [-7.596, -8.698, 1.897], [-3.038, -2.847, 2.931], [-6.076, -2.847, 2.931], [-3.038, -8.655, 2.931], [-6.076, -8.655, 2.931], [-3.038, -0.036, 3.02], [-6.076, -0.036, 3.02], [-3.038, -5.844, 3.02], [-6.076, -5.844, 3.02], [-4.557, -11.61, 4.054], [-7.596, -11.61, 4.054], [-1.519, -5.802, 4.054], [-4.557, -5.802, 4.054], [-3.038, -2.982, 4.864], [-6.076, -2.982, 4.864], [-3.038, -8.79, 4.864], [-6.076, -8.79, 4.864], [-1.519, -4.192, 4.931], [-4.557, -4.192, 4.931], [-7.596, -10.0, 4.931], [-4.557, -10.0, 4.931], [-1.521, -1.561, 5.078], [-4.554, -1.563, 5.085], [-7.596, -7.387, 5.073], [-4.558, -7.383, 5.077], [-6.084, -2.752, 6.895], [-3.03, -2.749, 6.901], [-3.034, -8.577, 6.941], [-6.078, -8.578, 6.946], [-3.032, -5.959, 6.998], [-6.088, -5.961, 7.004], [-6.076, -0.123, 7.086], [-4.56, -7.167, 7.019], [-4.555, -1.326, 7.025], [-7.598, -7.179, 7.022], [-1.515, -1.333, 7.027], [-3.03, -0.125, 7.094], [-3.021, -4.342, 7.828], [-6.107, -4.339, 7.832], [-3.034, -10.13, 7.96], [-6.068, -10.132, 7.973], [-4.564, -4.334, 8.868], [-1.527, -4.336, 8.968], [-4.56, -1.516, 8.97], [-4.557, -7.25, 8.981], [-1.503, -1.535, 8.993], [-7.599, -7.238, 8.999], [-7.595, -10.108, 9.059], [-4.546, -10.117, 9.062], [-3.039, -1.467, 9.958], [-6.063, -1.371, 9.968], [-6.073, -7.232, 9.974], [-3.045, -7.253, 9.977], [-4.544, -4.364, 10.728], [-1.579, -4.364, 10.884], [-3.105, -3.045, 11.003], [-6.039, -5.652, 11.032], [-7.596, -10.112, 11.006], [-6.006, -2.978, 11.04], [-4.556, -10.136, 11.013], [-6.066, -11.583, 11.051], [-3.099, -5.7, 11.085], [-6.077, -8.736, 11.081], [-9.1, -11.523, 11.083], [-3.04, -8.711, 11.138], [-4.279, -0.546, 12.498], [-4.496, -7.273, 12.47], [-7.635, -7.458, 12.518], [-1.772, -0.58, 12.575], [-1.492, -4.191, 12.873], [-3.09, -2.961, 12.999], [-7.576, -10.196, 12.961], [-6.098, -3.04, 12.97], [-4.572, -10.23, 12.976], [-6.124, -5.548, 13.042], [-6.044, -9.016, 12.998], [-3.009, -5.419, 13.159], [-3.066, -9.036, 13.132], [-4.67, -4.17, 13.358], [-3.026, -11.164, 13.458], [-6.073, -7.268, 13.651], [-3.032, -7.229, 13.717], [-6.158, -1.406, 13.729], [-3.084, -1.224, 13.813], [-6.08, -10.944, 13.967], [-7.564, -7.312, 14.801], [-4.579, -7.377, 14.736], [-4.592, -1.422, 14.863], [-1.614, -1.502, 14.9], [-4.734, -4.391, 15.196], [-5.785, -3.39, 17.853], [-3.133, -1.871, 17.755], [-0.158, -0.585, 17.924], [-1.984, -7.576, 18.462], [-4.975, -6.272, 17.646], [-2.13, -4.755, 17.066], [-6.756, -10.418, 17.141], [-3.73, -9.627, 16.812], [-3.619, -4.426, 19.566], [-1.353, -2.436, 20.202], [-4.574, -1.72, 20.422], [-5.304, -8.655, 19.056], [-3.695, -7.197, 20.755], [-6.783, -5.551, 19.998], [-5.452, -11.293, 19.756], [-2.274, -10.091, 19.784]]}, "structure_relaxed_in_r2scan": {"lattice_angstrom": [[-6.077, 0.0, 0.0], [-3.038, -11.616, 0.0], [3.799, 0.832, 37.584]], "species": ["Ga", "Li", "Li", "Li", "Li", "Li", "Li", "Ga", "O", "O", "Li", "O", "O", "Li", "Li", "Li", "O", "O", "O", "Li", "O", "Li", "Li", "Li", "Li", "Li", "Li", "O", "O", "O", "O", "Ga", "Ga", "O", "O", "O", "Ga", "O", "Ga", "Ga", "Ga", "Ga", "Ga", "O", "O", "O", "O", "O", "O", "O", "O", "Ga", "Ga", "Ga", "Ga", "Ga", "Ga", "Ga", "Ga", "O", "O", "O", "O", "O", "O", "O", "O", "O", "O", "O", "O", "O", "O", "O", "O", "Ga", "Ga", "Ga", "Ga", "Ga", "Ga", "Ga", "Ga", "O", "O", "O", "O", "O", "O", "O", "O", "Ga", "Ga", "Ga", "Ga", "Ga", "Ga", "Ga", "Ga", "O", "O", "O", "O", "O", "O", "O", "O", "O", "O", "O", "O", "O", "O", "O", "O", "Ga", "Ga", "Ga", "Ga", "Ga", "Ga", "Ga", "Ga", "O", "O", "O", "O", "O", "O", "O", "O", "Ga", "Ga", "Ga", "Ga", "Ga", "Ga", "Ga", "Ga", "O", "O", "O", "O", "O", "O", "O", "O", "O", "O", "O", "O", "O", "O", "O", "Ga", "Ga", "Ga", "Ga", "O", "Ga", "Ga", "Ga", "Ga", "O", "O", "O", "O", "O", "O", "O", "O", "Ga", "Ga", "Ga", "Ga", "Ga", "Ga", "O", "O", "Ga", "O", "Ga", "O", "O", "O", "O", "O", "Li", "Li", "Li", "Li", "O", "Li", "O", "Ga", "O", "Li", "Li", "Li", "Li", "O", "Li", "O", "O", "O", "O", "Li", "Li", "Li", "Li", "Li", "Li", "Li", "Li", "Li", "Li", "Li", "Li", "Li", "Li", "Li", "Li", "Li", "Li", "Li", "Li", "Li", "Li"], "cartesian_positions_angstrom": [[-4.586, -8.925, -16.516], [-8.309, -10.698, -15.594], [-6.186, -5.08, -15.026], [-3.09, -5.895, -14.839], [-0.09, -0.991, -14.358], [-3.002, -0.129, -14.746], [-5.896, -7.12, -14.369], [-4.474, -9.473, -14.125], [-7.702, -11.398, -13.895], [-7.571, -5.622, -13.805], [-1.557, -3.581, -13.732], [-4.666, -5.624, -13.772], [-4.591, -11.344, -13.566], [-4.59, -3.604, -13.686], [-7.536, -9.521, -13.564], [-4.458, -1.464, -12.845], [-6.111, -2.642, -12.981], [-5.974, -8.606, -12.962], [-3.06, -2.833, -12.878], [-7.756, -7.268, -12.867], [-3.073, -8.727, -12.888], [-1.662, -1.498, -12.748], [-4.396, -7.252, -12.749], [-3.061, -4.903, -12.635], [-6.134, -5.086, -12.588], [-2.99, -10.857, -12.572], [-5.945, -10.717, -12.389], [-7.561, -10.089, -11.065], [-4.585, -4.265, -11.053], [-1.504, -4.283, -11.068], [-4.562, -1.519, -10.937], [-6.087, -2.836, -11.007], [-3.058, -2.88, -10.941], [-4.582, -10.064, -10.952], [-7.597, -7.369, -10.965], [-1.544, -1.538, -10.887], [-6.054, -8.628, -10.904], [-4.534, -7.347, -10.9], [-3.043, -8.727, -10.893], [-7.591, -11.584, -9.94], [-4.56, -5.747, -9.942], [-1.517, -5.777, -9.972], [-4.561, -11.597, -9.898], [-6.08, -2.927, -8.981], [-3.051, -2.941, -8.966], [-6.085, -5.772, -8.942], [-3.029, -5.759, -8.949], [-3.026, -11.546, -8.923], [-6.09, -11.555, -8.91], [-6.08, -8.721, -8.939], [-3.024, -8.74, -8.939], [-1.52, -2.904, -7.929], [-4.572, -2.898, -7.918], [-4.553, -8.705, -7.895], [-7.589, -8.704, -7.875], [-6.077, -5.887, -7.019], [-3.036, -5.882, -7.022], [-6.076, -0.09, -7.008], [-3.042, -0.094, -7.003], [-1.52, -1.304, -6.997], [-4.562, -1.308, -6.976], [-4.553, -7.102, -6.985], [-7.597, -7.102, -6.97], [-4.561, -4.47, -6.881], [-1.519, -4.466, -6.878], [-4.556, -10.278, -6.869], [-7.595, -10.279, -6.859], [-3.041, -11.462, -5.037], [-6.074, -11.463, -5.036], [-6.076, -5.652, -5.039], [-3.04, -5.651, -5.04], [-3.038, -8.846, -4.931], [-6.076, -8.846, -4.931], [-6.076, -3.038, -4.931], [-3.038, -3.038, -4.931], [-7.596, -10.055, -4.864], [-4.557, -10.055, -4.864], [-4.557, -4.247, -4.864], [-1.519, -4.247, -4.864], [-6.076, -1.428, -4.054], [-3.038, -1.428, -4.054], [-6.076, -7.236, -4.054], [-3.038, -7.236, -4.054], [-4.557, -1.385, -3.02], [-1.519, -1.385, -3.02], [-4.557, -7.193, -3.02], [-7.596, -7.193, -3.02], [-7.596, -10.19, -2.931], [-4.557, -10.19, -2.931], [-4.557, -4.382, -2.931], [-1.519, -4.382, -2.931], [-6.076, -10.147, -1.897], [-3.038, -10.147, -1.897], [-3.038, -4.339, -1.897], [-6.076, -4.339, -1.897], [-4.557, -1.52, -1.087], [-1.519, -1.52, -1.087], [-4.557, -7.328, -1.087], [-7.596, -7.328, -1.087], [-3.038, -2.729, -1.02], [-6.076, -2.729, -1.02], [-3.038, -8.537, -1.02], [-6.076, -8.537, -1.02], [-3.038, -0.118, -0.913], [-6.076, -0.118, -0.913], [-3.038, -5.926, -0.913], [-6.076, -5.926, -0.913], [-4.557, -1.303, 0.913], [-1.519, -1.303, 0.913], [-4.557, -7.111, 0.913], [-7.596, -7.111, 0.913], [-7.596, -10.308, 1.02], [-4.557, -10.308, 1.02], [-4.557, -4.5, 1.02], [-1.519, -4.5, 1.02], [-6.076, -11.517, 1.087], [-3.038, -11.517, 1.087], [-3.038, -5.709, 1.087], [-6.076, -5.709, 1.087], [-4.557, -2.89, 1.897], [-1.519, -2.89, 1.897], [-4.557, -8.698, 1.897], [-7.596, -8.698, 1.897], [-3.038, -2.847, 2.931], [-6.076, -2.847, 2.931], [-3.038, -8.655, 2.931], [-6.076, -8.655, 2.931], [-3.038, -0.036, 3.02], [-6.076, -0.036, 3.02], [-3.038, -5.844, 3.02], [-6.076, -5.844, 3.02], [-4.557, -11.61, 4.054], [-7.596, -11.61, 4.054], [-1.519, -5.802, 4.054], [-4.557, -5.802, 4.054], [-3.038, -2.982, 4.864], [-6.076, -2.982, 4.864], [-3.038, -8.79, 4.864], [-6.076, -8.79, 4.864], [-1.519, -4.192, 4.931], [-4.557, -4.192, 4.931], [-7.596, -10.0, 4.931], [-4.557, -10.0, 4.931], [-1.52, -1.57, 5.049], [-4.558, -1.571, 5.051], [-7.597, -7.392, 5.042], [-4.558, -7.391, 5.044], [-6.083, -2.758, 6.869], [-3.034, -2.756, 6.871], [-3.038, -8.576, 6.903], [-6.078, -8.578, 6.904], [-3.037, -5.953, 6.97], [-6.085, -5.953, 6.97], [-6.078, -0.121, 7.029], [-4.561, -7.165, 7.021], [-4.556, -1.328, 7.023], [-7.598, -7.172, 7.023], [-1.519, -1.333, 7.027], [-3.035, -0.119, 7.03], [-3.033, -4.343, 7.848], [-6.096, -4.343, 7.851], [-3.038, -10.138, 7.955], [-6.074, -10.138, 7.961], [-4.565, -4.342, 8.889], [-1.526, -4.341, 8.944], [-4.56, -1.507, 8.943], [-4.56, -7.257, 8.96], [-1.514, -1.521, 8.96], [-7.6, -7.245, 8.973], [-7.596, -10.106, 9.019], [-4.554, -10.114, 9.023], [-3.043, -1.468, 9.959], [-6.07, -1.386, 9.953], [-6.076, -7.254, 9.976], [-3.046, -7.261, 9.972], [-4.544, -4.368, 10.794], [-1.572, -4.369, 10.883], [-3.089, -3.046, 10.974], [-6.052, -5.666, 11.004], [-7.602, -10.137, 11.014], [-6.024, -2.975, 11.018], [-4.552, -10.154, 11.022], [-6.075, -11.575, 11.024], [-3.084, -5.703, 11.052], [-6.078, -8.772, 11.049], [-9.108, -11.499, 10.994], [-3.04, -8.729, 11.103], [-4.356, -0.536, 12.57], [-4.505, -7.268, 12.523], [-7.642, -7.448, 12.566], [-1.737, -0.557, 12.622], [-1.488, -4.193, 12.856], [-3.07, -2.94, 12.989], [-7.595, -10.208, 12.951], [-6.105, -3.03, 12.973], [-4.566, -10.235, 12.964], [-6.139, -5.553, 13.07], [-6.052, -9.041, 13.014], [-2.985, -5.422, 13.185], [-3.067, -9.038, 13.125], [-4.652, -4.193, 13.189], [-3.042, -11.09, 13.764], [-6.076, -7.282, 13.63], [-3.039, -7.229, 13.715], [-6.139, -1.377, 13.675], [-3.081, -1.234, 13.802], [-6.09, -10.958, 14.043], [-7.553, -7.316, 14.864], [-4.596, -7.372, 14.788], [-4.576, -1.431, 14.903], [-1.609, -1.53, 14.923], [-4.639, -4.356, 15.101], [-5.749, -3.386, 17.757], [-3.174, -1.895, 17.692], [-0.167, -0.588, 17.862], [-1.898, -7.605, 18.351], [-4.907, -6.195, 17.606], [-2.111, -4.778, 17.146], [-6.812, -10.474, 17.123], [-3.734, -9.594, 16.902], [-3.678, -4.338, 19.66], [-1.404, -2.427, 20.16], [-4.611, -1.674, 20.433], [-5.333, -8.622, 19.041], [-3.585, -7.186, 20.656], [-6.75, -5.519, 20.002], [-5.552, -11.317, 19.741], [-2.278, -10.136, 19.789]]}}, {"contact_face": "(110)", "contact_strains_percent": [6.2, -2.8], "area_angstrom2": 70.6, "formula": "Ga69Li48O113", "electron_barrier_eV": -0.07, "hole_barrier_eV": 4.26, "interface_energy_J_per_m2": -5.07, "k_mesh": [4, 2, 1], "largest_force_eV_per_angstrom": 0.144, "relaxation_settled": true, "thickest_mixed_layer_angstrom": 4.0, "contact_atoms": 48, "contact_atoms_over_3.6_angstrom_from_the_semiconductors": 6, "structure_from_the_learned_potential": {"lattice_angstrom": [[6.077, 0.0, 0.0], [0.0, 11.616, 0.0], [3.343, 0.95, 37.762]], "species": ["O", "Ga", "Li", "Li", "Li", "Li", "Li", "Li", "Li", "O", "O", "Ga", "O", "Li", "O", "Li", "Li", "O", "O", "Li", "Ga", "O", "Li", "O", "Li", "Li", "Li", "Li", "O", "O", "O", "O", "O", "O", "O", "O", "Ga", "Ga", "Ga", "Ga", "Ga", "Ga", "Ga", "Ga", "O", "O", "O", "O", "O", "O", "O", "O", "Ga", "Ga", "Ga", "Ga", "Ga", "Ga", "Ga", "Ga", "O", "O", "O", "O", "O", "O", "O", "O", "O", "O", "O", "O", "O", "O", "O", "O", "Ga", "Ga", "Ga", "Ga", "Ga", "Ga", "Ga", "Ga", "O", "O", "O", "O", "O", "O", "O", "O", "Ga", "Ga", "Ga", "Ga", "Ga", "Ga", "Ga", "Ga", "O", "O", "O", "O", "O", "O", "O", "O", "O", "O", "O", "O", "O", "O", "O", "O", "Ga", "Ga", "Ga", "Ga", "Ga", "Ga", "Ga", "Ga", "O", "O", "O", "O", "O", "O", "O", "O", "Ga", "Ga", "Ga", "Ga", "Ga", "Ga", "Ga", "Ga", "O", "O", "O", "O", "O", "O", "O", "O", "O", "O", "O", "O", "O", "O", "O", "O", "Ga", "Ga", "Ga", "Ga", "Ga", "Ga", "Ga", "Ga", "O", "O", "O", "O", "O", "O", "O", "O", "Ga", "Ga", "Ga", "Ga", "Ga", "Ga", "Ga", "Ga", "O", "O", "O", "O", "O", "O", "O", "O", "Li", "Li", "Li", "Li", "Li", "Li", "Li", "O", "Li", "O", "O", "O", "Ga", "O", "O", "Ga", "O", "Li", "Li", "Li", "Li", "Li", "Li", "Li", "Li", "O", "Li", "Li", "Li", "Li", "Li", "Li", "Li", "Li", "Li", "Li", "Li", "Li", "Li", "Li", "Li", "Li"], "cartesian_positions_angstrom": [[2.681, 4.491, -16.258], [1.082, 8.225, -16.634], [0.813, 10.459, -15.265], [3.826, 8.676, -16.346], [3.558, 3.898, -14.76], [2.787, 5.941, -15.025], [3.11, 0.238, -14.896], [5.896, 5.983, -14.84], [0.146, 1.132, -14.62], [1.502, 0.033, -13.965], [4.312, 5.778, -13.858], [1.475, 8.103, -14.122], [1.358, 6.165, -13.713], [0.257, 10.875, -12.782], [4.648, 11.703, -13.731], [4.514, 7.598, -13.374], [1.4, 4.201, -13.057], [6.032, 2.772, -13.0], [6.07, 8.728, -12.99], [4.688, 4.318, -12.823], [4.504, 1.684, -12.889], [2.989, 8.69, -13.01], [2.429, 10.548, -12.796], [3.11, 2.91, -13.005], [1.615, 1.656, -12.895], [4.507, 9.847, -13.13], [2.875, 6.333, -12.606], [0.202, 6.65, -12.36], [4.575, 7.291, -11.17], [1.486, 10.175, -11.136], [1.518, 4.306, -11.062], [1.512, 7.343, -11.046], [4.538, 1.567, -11.002], [4.578, 4.214, -10.955], [1.54, 1.642, -10.989], [4.542, 10.065, -11.131], [0.023, 8.774, -10.965], [3.027, 8.656, -10.985], [3.002, 3.004, -10.815], [0.046, 2.94, -10.817], [4.57, 5.83, -9.99], [1.518, 0.048, -9.987], [4.541, -0.065, -9.993], [1.523, 5.831, -9.938], [6.062, 0.053, -9.014], [3.04, 8.699, -9.051], [3.038, 0.048, -8.999], [-0.014, 8.713, -9.041], [3.059, 5.844, -8.99], [6.073, 5.855, -8.978], [3.033, 2.911, -8.92], [0.011, 2.891, -8.921], [4.55, 8.711, -7.937], [1.516, 8.717, -7.948], [4.56, 2.918, -7.849], [1.523, 2.916, -7.83], [6.07, 11.534, -7.033], [3.035, 11.53, -7.027], [3.046, 5.748, -7.021], [6.076, 5.755, -7.018], [4.555, 10.324, -7.077], [1.512, 10.324, -7.079], [1.52, 4.544, -7.02], [4.565, 4.536, -7.013], [4.552, 7.156, -6.936], [1.527, 7.158, -6.946], [4.555, 1.326, -6.914], [1.519, 1.32, -6.912], [0.003, 5.964, -5.074], [-0.002, 0.143, -5.084], [3.04, 5.964, -5.078], [3.039, 0.143, -5.083], [0.0, 8.578, -4.931], [0.0, 2.77, -4.931], [3.038, 8.578, -4.931], [3.038, 2.77, -4.931], [1.519, 7.369, -4.864], [1.519, 1.561, -4.864], [4.557, 7.369, -4.864], [4.557, 1.561, -4.864], [0.0, 4.38, -4.054], [0.0, 10.188, -4.054], [3.038, 4.38, -4.054], [3.038, 10.188, -4.054], [1.519, 4.423, -3.02], [1.519, 10.231, -3.02], [4.557, 4.423, -3.02], [4.557, 10.231, -3.02], [1.519, 7.234, -2.931], [1.519, 1.426, -2.931], [4.557, 7.234, -2.931], [4.557, 1.426, -2.931], [3.038, 7.276, -1.897], [3.038, 1.469, -1.897], [0.0, 7.276, -1.897], [0.0, 1.469, -1.897], [1.519, 4.288, -1.087], [1.519, 10.096, -1.087], [4.557, 4.288, -1.087], [4.557, 10.096, -1.087], [3.038, 3.079, -1.02], [3.038, 8.886, -1.02], [0.0, 3.079, -1.02], [0.0, 8.886, -1.02], [3.038, 5.69, -0.913], [3.038, 11.498, -0.913], [0.0, 5.69, -0.913], [0.0, 11.498, -0.913], [1.519, 4.504, 0.913], [1.519, 10.312, 0.913], [4.557, 4.504, 0.913], [4.557, 10.312, 0.913], [1.519, 7.116, 1.02], [1.519, 1.308, 1.02], [4.557, 7.116, 1.02], [4.557, 1.308, 1.02], [3.038, 5.907, 1.087], [3.038, 0.099, 1.087], [0.0, 5.907, 1.087], [0.0, 0.099, 1.087], [1.519, 2.918, 1.897], [1.519, 8.726, 1.897], [4.557, 2.918, 1.897], [4.557, 8.726, 1.897], [3.038, 2.961, 2.931], [3.038, 8.769, 2.931], [0.0, 2.961, 2.931], [0.0, 8.769, 2.931], [3.038, 5.772, 3.02], [3.038, 11.58, 3.02], [0.0, 5.772, 3.02], [0.0, 11.58, 3.02], [4.557, 5.814, 4.054], [4.557, 0.006, 4.054], [1.519, 5.814, 4.054], [1.519, 0.006, 4.054], [3.038, 2.826, 4.864], [3.038, 8.634, 4.864], [0.0, 2.826, 4.864], [0.0, 8.634, 4.864], [4.557, 1.616, 4.931], [4.557, 7.424, 4.931], [1.519, 1.616, 4.931], [1.519, 7.424, 4.931], [4.552, 4.238, 5.072], [4.553, 10.049, 5.082], [1.525, 4.238, 5.072], [1.522, 10.049, 5.081], [6.073, 3.047, 6.907], [3.04, 8.86, 6.915], [3.038, 3.045, 6.925], [0.001, 8.859, 6.919], [6.074, 5.672, 7.015], [3.034, 5.663, 7.032], [6.075, 11.466, 7.053], [3.038, 11.474, 7.061], [4.557, 4.459, 7.02], [1.514, 4.458, 7.018], [1.52, 10.262, 7.037], [4.555, 10.262, 7.039], [6.082, 7.277, 7.871], [3.042, 7.281, 7.877], [0.001, 1.475, 7.874], [3.043, 1.477, 7.909], [4.566, 7.291, 8.954], [1.523, 7.289, 8.957], [4.578, 1.496, 8.982], [4.566, 4.339, 8.984], [1.503, 4.346, 8.979], [1.506, 1.495, 8.976], [1.524, 10.125, 9.015], [4.545, 10.13, 9.018], [3.036, 4.393, 9.943], [-0.002, 10.132, 9.995], [6.076, 4.36, 9.988], [3.036, 10.194, 10.026], [4.576, 7.244, 10.865], [1.503, 7.241, 10.867], [4.592, 1.457, 10.89], [1.483, 1.465, 10.888], [3.032, 0.194, 10.973], [3.044, 5.943, 10.994], [6.077, 8.57, 11.031], [6.073, 2.83, 11.071], [6.075, 5.902, 11.056], [3.037, 2.877, 11.054], [3.042, 8.604, 11.078], [0.001, 0.029, 11.121], [4.236, 3.379, 12.508], [1.842, 3.387, 12.517], [1.141, 11.094, 12.822], [4.948, 11.091, 12.836], [3.042, 0.444, 12.834], [3.051, 5.824, 12.9], [-0.001, 6.107, 12.952], [1.56, 7.302, 12.97], [6.081, 8.592, 12.965], [4.522, 7.303, 13.003], [4.564, 1.484, 12.978], [1.508, 1.486, 12.999], [3.041, 8.507, 13.1], [3.07, 10.336, 13.403], [3.052, 4.124, 13.789], [-0.011, 2.163, 14.021], [6.1, 10.18, 14.077], [3.012, 2.193, 14.244], [1.824, 9.92, 14.841], [4.326, 9.829, 14.834], [4.419, 4.33, 15.01], [4.471, 7.213, 15.013], [1.589, 7.217, 14.92], [-0.005, 11.417, 15.399], [1.724, 4.332, 15.03], [3.016, 8.364, 15.141], [5.815, 8.966, 18.352], [2.875, 8.484, 16.926], [4.073, 12.291, 17.292], [2.653, 3.228, 17.965], [0.567, 5.75, 17.427], [7.301, 12.12, 17.72], [6.004, 2.769, 16.583], [3.784, 5.67, 17.838], [2.952, 10.399, 19.332], [5.542, 11.388, 19.855], [5.477, 2.602, 19.321], [4.51, 4.535, 21.21], [2.63, 7.585, 19.812], [8.494, 1.58, 20.254], [7.311, 4.75, 20.426], [5.522, 6.747, 20.34]]}, "structure_relaxed_in_r2scan": {"lattice_angstrom": [[6.077, 0.0, 0.0], [0.0, 11.616, 0.0], [3.469, 0.852, 37.546]], "species": ["O", "Ga", "Li", "Li", "Li", "Li", "Li", "Li", "Li", "O", "O", "Ga", "O", "Li", "O", "Li", "Li", "O", "O", "Li", "Ga", "O", "Li", "O", "Li", "Li", "Li", "Li", "O", "O", "O", "O", "O", "O", "O", "O", "Ga", "Ga", "Ga", "Ga", "Ga", "Ga", "Ga", "Ga", "O", "O", "O", "O", "O", "O", "O", "O", "Ga", "Ga", "Ga", "Ga", "Ga", "Ga", "Ga", "Ga", "O", "O", "O", "O", "O", "O", "O", "O", "O", "O", "O", "O", "O", "O", "O", "O", "Ga", "Ga", "Ga", "Ga", "Ga", "Ga", "Ga", "Ga", "O", "O", "O", "O", "O", "O", "O", "O", "Ga", "Ga", "Ga", "Ga", "Ga", "Ga", "Ga", "Ga", "O", "O", "O", "O", "O", "O", "O", "O", "O", "O", "O", "O", "O", "O", "O", "O", "Ga", "Ga", "Ga", "Ga", "Ga", "Ga", "Ga", "Ga", "O", "O", "O", "O", "O", "O", "O", "O", "Ga", "Ga", "Ga", "Ga", "Ga", "Ga", "Ga", "Ga", "O", "O", "O", "O", "O", "O", "O", "O", "O", "O", "O", "O", "O", "O", "O", "O", "Ga", "Ga", "Ga", "Ga", "Ga", "Ga", "Ga", "Ga", "O", "O", "O", "O", "O", "O", "O", "O", "Ga", "Ga", "Ga", "Ga", "Ga", "Ga", "Ga", "Ga", "O", "O", "O", "O", "O", "O", "O", "O", "Li", "Li", "Li", "Li", "Li", "Li", "Li", "O", "Li", "O", "O", "O", "Ga", "O", "O", "Ga", "O", "Li", "Li", "Li", "Li", "Li", "Li", "Li", "Li", "O", "Li", "Li", "Li", "Li", "Li", "Li", "Li", "Li", "Li", "Li", "Li", "Li", "Li", "Li", "Li", "Li"], "cartesian_positions_angstrom": [[2.503, 4.298, -16.044], [0.967, 8.121, -16.587], [1.164, 10.396, -15.383], [3.733, 8.741, -16.72], [3.021, 2.996, -14.94], [2.981, 5.64, -14.798], [3.25, 0.123, -14.852], [6.07, 5.866, -14.838], [0.061, 0.791, -14.804], [1.553, -0.014, -13.982], [4.54, 6.004, -13.737], [1.49, 8.054, -14.066], [1.484, 6.179, -13.577], [0.294, 10.785, -12.887], [4.688, 11.579, -13.546], [4.572, 7.839, -14.016], [1.448, 4.331, -12.945], [6.054, 2.871, -12.825], [6.074, 8.713, -12.909], [4.599, 4.342, -12.928], [4.561, 1.723, -13.023], [3.026, 8.674, -12.935], [2.467, 10.54, -12.778], [3.074, 2.912, -12.913], [1.559, 1.636, -12.916], [4.528, 9.804, -12.918], [3.128, 6.639, -12.603], [-0.137, 6.664, -12.558], [4.562, 7.321, -10.994], [1.516, 10.155, -11.072], [1.524, 4.294, -10.958], [1.526, 7.405, -10.915], [4.527, 1.561, -11.024], [4.554, 4.244, -10.922], [1.535, 1.618, -10.949], [4.544, 10.02, -10.996], [0.031, 8.722, -10.935], [3.036, 8.675, -10.918], [3.012, 2.971, -10.861], [0.032, 2.956, -10.853], [4.557, 5.81, -9.93], [1.519, 0.044, -9.974], [4.544, -0.024, -10.011], [1.521, 5.843, -9.932], [6.057, 0.05, -8.978], [3.04, 8.719, -8.95], [3.046, 0.044, -8.964], [0.005, 8.724, -8.959], [3.038, 5.845, -8.917], [6.078, 5.84, -8.92], [3.04, 2.904, -8.909], [-0.002, 2.898, -8.912], [4.563, 8.727, -7.905], [1.52, 8.723, -7.902], [4.557, 2.919, -7.861], [1.52, 2.921, -7.863], [6.073, 11.536, -7.036], [3.038, 11.534, -7.031], [3.04, 5.731, -7.003], [6.076, 5.733, -7.003], [4.557, 10.324, -6.983], [1.517, 10.326, -6.994], [1.519, 4.517, -6.951], [4.559, 4.516, -6.95], [4.559, 7.156, -6.877], [1.519, 7.152, -6.875], [4.558, 1.334, -6.87], [1.516, 1.335, -6.877], [0.001, 5.969, -5.031], [0.0, 0.154, -5.045], [3.039, 5.969, -5.033], [3.038, 0.154, -5.046], [0.0, 8.578, -4.931], [0.0, 2.77, -4.931], [3.038, 8.578, -4.931], [3.038, 2.77, -4.931], [1.519, 7.369, -4.864], [1.519, 1.561, -4.864], [4.557, 7.369, -4.864], [4.557, 1.561, -4.864], [0.0, 4.38, -4.054], [0.0, 10.188, -4.054], [3.038, 4.38, -4.054], [3.038, 10.188, -4.054], [1.519, 4.423, -3.02], [1.519, 10.231, -3.02], [4.557, 4.423, -3.02], [4.557, 10.231, -3.02], [1.519, 7.234, -2.931], [1.519, 1.426, -2.931], [4.557, 7.234, -2.931], [4.557, 1.426, -2.931], [3.038, 7.276, -1.897], [3.038, 1.469, -1.897], [0.0, 7.276, -1.897], [0.0, 1.469, -1.897], [1.519, 4.288, -1.087], [1.519, 10.096, -1.087], [4.557, 4.288, -1.087], [4.557, 10.096, -1.087], [3.038, 3.079, -1.02], [3.038, 8.886, -1.02], [0.0, 3.079, -1.02], [0.0, 8.886, -1.02], [3.038, 5.69, -0.913], [3.038, 11.498, -0.913], [0.0, 5.69, -0.913], [0.0, 11.498, -0.913], [1.519, 4.504, 0.913], [1.519, 10.312, 0.913], [4.557, 4.504, 0.913], [4.557, 10.312, 0.913], [1.519, 7.116, 1.02], [1.519, 1.308, 1.02], [4.557, 7.116, 1.02], [4.557, 1.308, 1.02], [3.038, 5.907, 1.087], [3.038, 0.099, 1.087], [0.0, 5.907, 1.087], [0.0, 0.099, 1.087], [1.519, 2.918, 1.897], [1.519, 8.726, 1.897], [4.557, 2.918, 1.897], [4.557, 8.726, 1.897], [3.038, 2.961, 2.931], [3.038, 8.769, 2.931], [0.0, 2.961, 2.931], [0.0, 8.769, 2.931], [3.038, 5.772, 3.02], [3.038, 11.58, 3.02], [0.0, 5.772, 3.02], [0.0, 11.58, 3.02], [4.557, 5.814, 4.054], [4.557, 0.006, 4.054], [1.519, 5.814, 4.054], [1.519, 0.006, 4.054], [3.038, 2.826, 4.864], [3.038, 8.634, 4.864], [0.0, 2.826, 4.864], [0.0, 8.634, 4.864], [4.557, 1.616, 4.931], [4.557, 7.424, 4.931], [1.519, 1.616, 4.931], [1.519, 7.424, 4.931], [4.555, 4.227, 5.036], [4.557, 10.04, 5.047], [1.522, 4.227, 5.037], [1.521, 10.04, 5.047], [6.076, 3.05, 6.867], [3.037, 8.854, 6.876], [3.038, 3.041, 6.883], [-0.001, 8.854, 6.879], [6.076, 5.676, 6.95], [3.037, 5.676, 6.964], [6.077, 11.475, 6.99], [3.038, 11.481, 6.995], [4.556, 4.464, 7.01], [1.518, 4.464, 7.011], [1.522, 10.267, 7.033], [4.554, 10.268, 7.034], [6.075, 7.269, 7.867], [3.036, 7.274, 7.876], [0.001, 1.472, 7.87], [3.04, 1.466, 7.906], [4.559, 7.286, 8.924], [1.514, 7.285, 8.926], [4.573, 1.49, 8.939], [4.565, 4.353, 8.933], [1.509, 4.352, 8.935], [1.506, 1.494, 8.939], [1.531, 10.121, 8.968], [4.547, 10.123, 8.969], [3.038, 4.377, 9.932], [0.001, 10.127, 9.97], [6.075, 4.355, 9.962], [3.038, 10.179, 10.009], [4.571, 7.242, 10.874], [1.501, 7.239, 10.877], [4.599, 1.438, 10.893], [1.484, 1.459, 10.892], [3.037, 0.188, 10.891], [3.037, 5.938, 10.941], [6.074, 8.573, 10.983], [6.07, 2.807, 10.971], [6.072, 5.904, 10.998], [3.04, 2.865, 10.997], [3.037, 8.592, 11.017], [0.006, 0.027, 11.046], [4.324, 3.334, 12.539], [1.828, 3.348, 12.567], [1.12, 11.109, 12.879], [4.909, 11.082, 12.919], [3.033, 0.423, 12.775], [3.067, 5.781, 12.883], [-0.007, 6.09, 12.926], [1.55, 7.302, 12.901], [6.066, 8.591, 12.967], [4.518, 7.301, 12.908], [4.57, 1.435, 12.879], [1.518, 1.455, 12.878], [3.04, 8.487, 13.114], [3.042, 10.319, 13.343], [3.104, 4.089, 13.731], [0.014, 2.051, 14.069], [6.071, 10.152, 14.062], [3.078, 2.158, 14.273], [1.796, 9.898, 14.841], [4.273, 9.843, 14.906], [4.47, 4.286, 14.972], [4.438, 7.178, 15.126], [1.566, 7.177, 14.93], [-0.019, 11.323, 15.479], [1.814, 4.3, 14.998], [2.998, 8.345, 15.072], [5.795, 8.685, 18.235], [2.802, 8.46, 16.899], [4.069, 12.447, 17.124], [2.75, 3.247, 17.906], [0.891, 5.73, 17.492], [7.46, 12.064, 17.608], [6.144, 2.739, 16.519], [4.115, 5.578, 17.762], [3.129, 10.449, 19.14], [5.547, 11.425, 19.527], [5.543, 2.556, 19.273], [4.39, 4.433, 20.945], [2.806, 7.366, 19.619], [8.465, 1.591, 20.146], [7.382, 4.674, 20.411], [5.604, 6.545, 20.346]]}}], "notes_on_the_results": {"notes": ["in cells 1 and 2 one or more of the contact's atoms have at least four O neighbours, as in their oxide, which the mixed layer's thickness can miss; the barrier is that of this reacted interface", "in cells 1 and 2 the two interfaces together hold much more O than the semiconductor's formula gives, as the search could add and remove atoms; a real contact with less O to draw on could have another barrier", "at electron barriers under 0.31 eV the Fermi level is inside r²SCAN's own conduction band, whose electrons may hold the barrier up", "in all of its cells the two crystals have mixed, so the interface isn't abrupt: the barrier there is that of the mixed layer found, and not of the contact's own crystal and face, and the interface energy includes the heat of that reaction, as far as this thin cell and short search let it go", "the search could add or remove atoms at the chemical potentials given, as if from a reservoir, and the interface energy includes what that gained; had the two crystals been their only source, with pure elements left over, the same cells would give −3.27 J/m², or less if those elements reacted in turn", "in cells 1 and 2 the thin contact has sheared, changed its structure or lost its order, as most atoms in its middle have left its crystal's sites, and the interface energy includes what that gained", "the valence edge is the highest level on the k-mesh, without spin–orbit coupling, so the gap and the hole barrier may be a little over this method's converged values"]}, "run_times": ["structure search with the learned potential PET-MAD, 2 runs (228 to 230 atoms): 1,039 to 1,133 s each on 16 vCPUs (AMD EPYC, Intel Xeon).", "r²SCAN relaxation, 2 runs (228 to 230 atoms): 256 to 601 s each on 16 vCPUs (AMD EPYC).", "r²SCAN single point (228 atoms): 601 s on 16 vCPUs (AMD EPYC).", "r²SCAN single point (230 atoms): 139 s on 16 vCPUs (AMD EPYC)."]}